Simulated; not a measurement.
{"formula": "SnBS3", "space_group": "P2_1/c", "property": "band gap", "method": {"name": "HSE06, without phonons or spin–orbit coupling, but for the values that name the coupling", "program": "dft", "known_error": "In our tests on 150 semiconductors to which it gave 1 to 4 eV, HSE06 missed the measured gap by 0.3 eV on average, and was up to about 1 eV too narrow in ionic ones."}, "notes": ["HSE06's band edges were sought on its k-mesh, at points where the ground state's bands lie at or near their edges, and where its own levels pointed to a narrower gap. So a place that symmetry doesn't fix is usually taken from those bands, and is only rough.", "The change that spin–orbit coupling makes to the gap is from HSE06 made self-consistent with it.", "Coordinates of k are in the reciprocal axes of the conventional cell."], "values": {"band_gap_eV": 2.4, "gap_type": "indirect", "valence_top_at": "near k = (0.37, 0.37, −0.67)", "conduction_bottom_at": "near k = (0.48, 0.47, 0.03)", "least_direct_gap_eV": 2.43, "least_direct_gap_at": "near k = (0.46, 0.43, 0.06)", "band_gap_with_spin_orbit_eV": 2.38, "least_direct_gap_with_spin_orbit_eV": 2.41}, "structure": {"cell": {"a": 7.852, "b": 6.329, "c": 10.783, "beta": 128.55}, "sites": [["Sn", "4e", 0.1361, 0.2428, 0.2015], ["B", "4e", 0.41, 0.6543, 0.4139], ["S", "4e", 0.1252, 0.6773, 0.219], ["S", "4e", 0.4109, 0.0982, 0.5186], ["S", "4e", 0.4252, 0.5637, 0.5926]], "relaxed_in": "r²SCAN+rVV10", "starting_structure": "a calculated one from the Alexandria database"}, "ground_state": {"method": "r²SCAN+rVV10", "program": "dft", "energy_above_hull_meV_per_atom": 114, "band_gap_eV": 1.95, "band_gap_with_spin_orbit_eV": 1.93, "magnetic_order": "none"}, "notes_on_the_results": {"notes": ["At their nearest, the two edges' k-points lie 0.21 Å⁻¹ apart."]}, "run_times": {"this_property": ["HSE06 single point with band energies, 2 runs (20 atoms): 17 s (12 k-points, bands at 3 k-points) and 22 s (24 k-points, bands at 7 k-points) on 16 vCPUs (AMD EPYC).", "HSE06+SOC single point with band energies (20 atoms, 12 k-points, bands at 3 k-points): 59 s on 32 vCPUs (AMD EPYC).", "Together these used 42 vCPU-minutes."]}}